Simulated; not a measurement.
{"material": "amorphous SiO₂/largely crystalline HfO₂ with an oxide layer of 50% Dy and 50% Zr, at 3.6×10¹⁴ cations/cm²", "family": "thinner and thicker dipole layers between amorphous silica and largely crystalline hafnia", "design": {"dopant": "Dy", "codopant": "Zr", "share": 50, "cations": 4}, "added_cations_1e14_per_cm2": {"Dy": 1.81, "Zr": 1.81}, "method": "Learned potentials made this structure. NEP89 quenched the two films, and PET-MAD relaxed them, and then, with every mass set to 25 u, melted the middle of the stack at 5000 K, held it at 3200 K for 4.5 ps, cooled it to 1400 K in 9 ps and then to 100 K, and relaxed it. r²SCAN in our DFT code at 500 eV (PAW, Γ point, dipole correction) then relaxed it for up to 12 steps, towards 0.12 eV/Å. Atoms tagged 0 stayed where the potentials put them, and those tagged 2 moved as one body. The undoped stacks' and crystalline oxides' values were calculated beforehand in our DFT code, with the same PAW files. A threshold shift is the vacuum step of a blank, which is the same stack with a layer of HfO₂, less this stack's. The learned potential is poor for open 4f shells, so it melted Y in place of Dy, and only the DFT relaxation tells the two apart. There Dy is trivalent, with its 4f electrons held in the core, so their levels are left out of the gap. The blank's layer has as many cations as this one. What HSE06 adds to the blank is taken from a blank with eight. No cell was tested for whether bonds still join the silica to the hafnia.", "check_against_measurements": "At this dose the method failed its check. With La, Al and Y, mean shifts from the blank were 0.165 V off, where predicting no shift gives 0.166, though the three came out in the measured order. From the stack with no layer, which wasn't the check's zero, they were 0.05 V off. The measured values were interpolated or scaled from other doses, and the other elements and quantities are unchecked at this one. Measured with Dy alone, in other stacks: about −0.25 V from a 1 nm cap, of which an unknown share reached the interface (Van Elshocht et al., Journal of Vacuum Science and Technology B 27, 209, 2009). No measured shift was compared for Zr.", "limits": "There is no silicon channel, gate metal or fixed charge, and the layer was put at the interface by hand. The potentials have no explicit long-range electrostatics. PET-MAD's energies favour large dipoles more than r²SCAN's do, so it probably exaggerates differences between layers. The slab's free faces can set its gap. The melt's height is fixed by an assumed volume for each oxide, which the added thickness mostly repeats.", "note": "This is one small glass. Its step scatters from glass to glass by 0.6 to 1.2 V, depending on the layer, so only the mean of many is a prediction. A state's shares are as our DFT code divides it among the atoms, and another division would give other shares.", "caution": "Some of these results are doubtful; see the notes after them.", "zero_of_the_shifts": "The blank only adds HfO₂ to HfO₂, which should shift nothing, yet its vacuum step lies 0.21 ± 0.05 V from that of the stack with no layer, for an unknown cause. So the zero of these shifts is unsure by about that much, and those from the blank were mostly more negative than the measured ones. This layer's mean shift is negative from the blank and positive from the stack with no layer, so the calculation doesn't show which way it moves a threshold.", "threshold_shift_of_all_cells_V": {"mean": -0.064, "standard_error": 0.065, "cells": 128, "mean_from_the_stack_with_no_layer": 0.15}, "r2SCAN": {"vacuum_step_hafnia_less_silica_eV": -0.918, "slab_gap_eV": 3.675, "highest_filled_state_shares": {"O": 0.95, "Si": 0.0, "Hf": 0.04, "Zr": 0.0, "Dy": 0.01}, "lowest_empty_state_shares": {"O": 0.34, "Si": 0.01, "Hf": 0.05, "Zr": 0.6, "Dy": 0.01}, "threshold_shift_V": -1.001, "largest_force_left_eV_per_angstrom": 0.103, "dopants": {"Dy": {"effective_coordination_number": 3.94, "oxygen_bond_angstrom": 2.195, "share_of_its_oxygens_on_Si": 0.67, "share_of_its_oxygens_on_Hf": 0.33}, "Zr": {"effective_coordination_number": 5.6, "oxygen_bond_angstrom": 2.096, "share_of_its_oxygens_on_Si": 0.25, "share_of_its_oxygens_on_Hf": 0.83}}, "Si_O_Si_bridges": 41, "oxygens_on_one_Si": 14, "O_O_bonds": 0}, "structure_from_the_learned_potentials": {"cell_angstrom": [10.5, 10.5, 28.0], "elements": "O O O O O O O O Si O Si O O O Si O Si O O Si O Si O O Si Si Si O O O Si O O O Si O Si O O O Si O O O O O O O O Si Si Si Si O Si O O O O Si O O Si O Si O Si O O O Si Si Hf O O Hf Hf O O O O Hf O O O O O Hf O Hf O O O O Hf O O Hf O Hf O Hf O O O O O O Hf O O O O Hf Hf Hf O Hf O O Hf O O O Hf O Hf O O O Hf Hf O O Hf O Hf O O O Hf O Hf O Zr O Dy O O O Dy O O O Zr", "tags": "00101010110110110010100000011110010101010110100010100010111100111010101121212222121221211112112121121212221122221211212211212212212211211112121111111111111", "positions_angstrom": [[5.346, 7.885, 5.556], [6.791, 5.822, 5.957], [7.898, 10.371, 10.68], [0.037, 2.566, 6.772], [8.085, 4.414, 12.271], [3.437, 4.273, 8.191], [6.866, 2.1, 9.802], [1.665, 0.792, 5.804], [1.739, 9.62, 12.681], [9.329, 2.429, 13.438], [1.586, 2.216, 6.566], [7.246, 4.878, 9.951], [0.079, 9.792, 13.151], [2.336, 8.826, 7.302], [8.05, 1.028, 9.478], [1.686, 3.387, 9.965], [7.77, 0.373, 6.404], [4.191, 5.452, 5.932], [5.698, 5.685, 12.059], [1.474, 7.513, 7.779], [5.392, 0.43, 11.142], [8.383, 5.905, 6.226], [7.542, 0.557, 8.0], [5.347, 9.317, 7.752], [9.937, 8.491, 6.016], [5.214, 8.133, 8.867], [2.143, 9.734, 5.941], [0.206, 3.85, 11.898], [2.638, 9.54, 13.991], [3.867, 7.784, 9.877], [9.786, 9.567, 14.611], [5.153, 6.782, 7.952], [8.458, 3.424, 8.091], [4.583, 4.133, 15.35], [2.932, 2.97, 9.006], [1.818, 0.428, 11.748], [5.375, 6.476, 6.354], [7.564, 8.979, 17.086], [8.534, 5.994, 7.851], [1.973, 8.277, 11.763], [9.028, 3.075, 6.593], [6.453, 9.009, 12.56], [10.016, 5.0, 9.727], [8.937, 9.77, 6.105], [2.04, 5.735, 11.033], [9.098, 7.178, 5.479], [3.725, 9.862, 5.5], [1.899, 6.135, 6.999], [9.542, 1.508, 9.776], [8.52, 4.809, 8.961], [5.351, 0.642, 18.25], [2.922, 4.879, 6.76], [5.168, 9.394, 6.124], [10.449, 7.977, 7.47], [6.918, 8.667, 14.077], [0.84, 8.941, 5.237], [6.28, 8.536, 9.99], [10.036, 0.476, 15.468], [2.213, 4.003, 14.146], [9.465, 4.005, 12.976], [6.382, 10.398, 5.691], [2.355, 1.893, 7.952], [2.441, 7.338, 10.555], [4.137, 2.333, 9.845], [6.482, 9.689, 11.121], [8.192, 1.866, 5.896], [5.501, 1.98, 10.634], [2.261, 3.598, 5.968], [1.389, 7.389, 9.351], [8.988, 4.465, 5.741], [0.852, 4.633, 10.593], [6.679, 4.602, 11.476], [4.03, 2.38, 22.338], [1.713, 7.615, 19.031], [2.741, 4.133, 22.708], [5.89, 7.836, 17.441], [1.364, 4.132, 21.238], [0.242, 9.383, 20.942], [8.022, 5.876, 20.748], [8.017, 9.377, 20.747], [1.846, 5.842, 16.927], [4.027, 9.38, 22.339], [6.903, 5.891, 16.984], [5.495, 5.881, 20.94], [5.181, 7.63, 22.759], [6.78, 4.032, 18.893], [2.768, 9.381, 20.756], [3.069, 5.986, 18.586], [9.376, 4.221, 18.984], [2.604, 4.147, 15.973], [6.769, 0.6, 19.042], [7.986, 7.629, 22.7], [9.38, 0.843, 18.738], [4.102, 0.615, 19.298], [1.364, 7.633, 21.24], [9.55, 7.508, 18.841], [2.736, 0.631, 22.71], [3.615, 8.207, 15.193], [4.31, 7.672, 18.989], [4.032, 5.88, 22.336], [10.421, 9.472, 17.642], [6.616, 4.132, 21.233], [4.899, 2.035, 17.518], [10.427, 7.633, 22.763], [5.183, 4.131, 22.761], [2.738, 7.633, 22.711], [2.058, 2.373, 16.91], [1.974, 4.15, 19.184], [9.275, 9.38, 22.331], [2.772, 5.884, 20.755], [0.245, 2.383, 20.942], [5.491, 9.383, 20.943], [9.527, 6.039, 16.859], [9.277, 2.382, 22.332], [3.123, 9.264, 18.668], [0.419, 0.908, 17.392], [5.178, 0.632, 22.763], [3.082, 2.489, 18.688], [7.985, 0.633, 22.696], [10.425, 0.632, 22.76], [8.369, 5.809, 15.29], [9.804, 4.999, 14.161], [7.988, 4.134, 22.709], [6.969, 7.55, 19.146], [6.608, 0.632, 21.231], [8.019, 2.39, 20.748], [8.607, 9.324, 18.668], [0.248, 5.884, 20.947], [10.43, 4.13, 22.762], [1.686, 0.717, 18.966], [1.362, 0.632, 21.238], [9.277, 5.88, 22.334], [7.505, 3.971, 15.266], [7.56, 7.201, 14.2], [6.611, 7.632, 21.23], [4.085, 4.316, 17.886], [5.92, 3.862, 16.88], [2.348, 8.827, 16.8], [7.262, 2.169, 16.918], [2.77, 2.378, 20.756], [8.34, 5.87, 18.63], [5.492, 2.383, 20.942], [8.367, 2.601, 18.684], [9.805, 2.625, 16.884], [8.624, 2.176, 15.446], [10.251, 8.201, 15.304], [10.464, 1.365, 11.68], [3.332, 6.731, 14.033], [5.724, 3.205, 11.711], [4.934, 9.75, 17.478], [3.998, 4.945, 13.255], [5.62, 8.7, 15.061], [8.157, 9.752, 14.339], [4.302, 6.885, 16.658], [0.472, 7.546, 17.202]]}, "structure_after_r2SCAN": {"cell_angstrom": [10.5, 10.5, 28.0], "elements": "O O O O O O O O Si O Si O O O Si O Si O O Si O Si O O Si Si Si O O O Si O O O Si O Si O O O Si O O O O O O O O Si Si Si Si O Si O O O O Si O O Si O Si O Si O O O Si Si Hf O O Hf Hf O O O O Hf O O O O O Hf O Hf O O O O Hf O O Hf O Hf O Hf O O O O O O Hf O O O O Hf Hf Hf O Hf O O Hf O O O Hf O Hf O O O Hf Hf O O Hf O Hf O O O Hf O Hf O Zr O Dy O O O Dy O O O Zr", "tags": "00101010110110110010100000011110010101010110100010100010111100111010101121212222121221211112112121121212221122221211212211212212212211211112121111111111111", "positions_angstrom": [[5.346, 7.885, 5.556], [6.791, 5.822, 5.957], [7.928, 10.385, 10.637], [0.037, 2.566, 6.772], [8.132, 4.363, 12.245], [3.437, 4.273, 8.191], [6.875, 2.115, 9.784], [1.665, 0.792, 5.804], [1.901, 9.664, 12.635], [9.416, 2.399, 13.39], [1.586, 2.216, 6.566], [7.256, 4.891, 9.945], [0.26, 9.851, 13.125], [2.336, 8.826, 7.302], [8.071, 1.054, 9.464], [1.686, 3.381, 9.95], [7.77, 0.373, 6.404], [4.191, 5.452, 5.932], [5.796, 5.717, 12.081], [1.474, 7.513, 7.779], [5.429, 0.442, 11.141], [8.383, 5.905, 6.226], [7.542, 0.557, 8.0], [5.347, 9.317, 7.752], [9.937, 8.491, 6.016], [5.214, 8.133, 8.867], [2.143, 9.734, 5.941], [0.247, 3.83, 11.859], [2.851, 9.593, 13.911], [3.875, 7.779, 9.853], [9.971, 9.603, 14.577], [5.153, 6.782, 7.952], [8.458, 3.424, 8.091], [4.758, 4.171, 15.316], [2.932, 2.97, 9.006], [1.948, 0.446, 11.66], [5.375, 6.476, 6.354], [7.839, 9.007, 17.029], [8.534, 5.994, 7.851], [2.045, 8.28, 11.762], [9.028, 3.075, 6.593], [6.582, 9.031, 12.532], [10.02, 4.998, 9.709], [8.937, 9.77, 6.105], [2.038, 5.743, 10.988], [9.098, 7.178, 5.479], [3.725, 9.862, 5.5], [1.899, 6.135, 6.999], [9.564, 1.535, 9.758], [8.52, 4.809, 8.961], [5.618, 0.69, 18.209], [2.922, 4.879, 6.76], [5.168, 9.394, 6.124], [10.449, 7.977, 7.47], [7.11, 8.697, 14.026], [0.84, 8.941, 5.237], [6.283, 8.542, 9.984], [10.227, 0.495, 15.447], [2.337, 4.013, 14.18], [9.517, 3.976, 12.94], [6.382, 10.398, 5.691], [2.355, 1.893, 7.952], [2.456, 7.339, 10.542], [4.147, 2.345, 9.844], [6.524, 9.706, 11.096], [8.192, 1.866, 5.896], [5.517, 1.994, 10.631], [2.261, 3.598, 5.968], [1.389, 7.431, 9.352], [8.988, 4.465, 5.741], [0.861, 4.639, 10.566], [6.725, 4.606, 11.474], [4.326, 2.422, 22.293], [1.988, 7.672, 18.986], [3.037, 4.175, 22.663], [6.141, 7.875, 17.393], [1.661, 4.174, 21.193], [0.538, 9.424, 20.897], [8.318, 5.917, 20.702], [8.313, 9.419, 20.702], [2.079, 5.896, 16.907], [4.323, 9.422, 22.294], [7.131, 5.942, 16.943], [5.792, 5.923, 20.895], [5.477, 7.672, 22.714], [7.047, 4.075, 18.834], [3.064, 9.422, 20.71], [3.328, 6.042, 18.55], [9.637, 4.27, 18.925], [2.79, 4.173, 15.983], [7.04, 0.645, 18.995], [8.282, 7.671, 22.655], [9.652, 0.884, 18.713], [4.39, 0.664, 19.28], [1.66, 7.675, 21.195], [9.826, 7.54, 18.798], [3.032, 0.672, 22.665], [3.833, 8.262, 15.14], [4.581, 7.716, 18.936], [4.328, 5.922, 22.291], [10.676, 9.508, 17.605], [6.912, 4.174, 21.188], [5.144, 2.082, 17.483], [10.723, 7.675, 22.718], [5.479, 4.173, 22.716], [3.034, 7.675, 22.666], [2.296, 2.385, 16.889], [2.237, 4.185, 19.137], [9.571, 9.422, 22.286], [3.068, 5.926, 20.71], [0.541, 2.425, 20.897], [5.787, 9.424, 20.898], [9.76, 6.082, 16.796], [9.573, 2.423, 22.287], [3.386, 9.321, 18.622], [0.669, 0.934, 17.358], [5.474, 0.674, 22.718], [3.345, 2.521, 18.652], [8.281, 0.675, 22.651], [10.721, 0.673, 22.715], [8.557, 5.858, 15.268], [9.913, 4.985, 14.092], [8.284, 4.176, 22.664], [7.246, 7.61, 19.095], [6.904, 0.674, 21.186], [8.315, 2.431, 20.703], [8.866, 9.356, 18.623], [0.544, 5.925, 20.902], [10.726, 4.172, 22.717], [1.966, 0.735, 18.918], [1.658, 0.674, 21.193], [9.573, 5.921, 22.289], [7.7, 4.009, 15.268], [7.734, 7.223, 14.148], [6.907, 7.674, 21.185], [4.333, 4.369, 17.851], [6.15, 3.898, 16.837], [2.595, 8.889, 16.752], [7.492, 2.182, 16.889], [3.066, 2.42, 20.711], [8.602, 5.914, 18.58], [5.789, 2.424, 20.897], [8.635, 2.644, 18.636], [10.043, 2.649, 16.844], [8.827, 2.193, 15.43], [10.457, 8.241, 15.261], [10.573, 1.371, 11.629], [3.508, 6.778, 14.0], [5.752, 3.225, 11.697], [5.199, 9.8, 17.445], [4.124, 4.95, 13.279], [5.831, 8.779, 15.023], [8.354, 9.769, 14.264], [4.546, 6.955, 16.594], [0.713, 7.591, 17.156]]}, "notes_on_the_results": {"known_limit": "Where our DFT code holds a lanthanide's 4f shell in the core, it uses pslibrary's PAW files with an added f projector. That projector was set by agreement with VASP, so a repeat in VASP isn't wholly independent. "}, "run_times": ["melt and quench of 2 cells with the learned potential PET-MAD, 64 runs (155 atoms): 1,913 to 5,503 s each on 4 vCPUs (AMD EPYC, Intel Xeon).", "r²SCAN relaxation in our DFT code, 128 runs (155 atoms): 96 to 713 s each on 16 vCPUs (AMD EPYC, Intel Xeon).", "HSE06 single point in our DFT code, 4 runs (155 atoms): 552 to 812 s each on 16 vCPUs (AMD EPYC)."]}